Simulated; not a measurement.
{"material": "amorphous Ga₀.₅Mg₀.₅O₀.₉₁N₀.₂₃ on 4H-SiC", "family": "amorphous insulators on GaN and silicon carbide", "design": {"channel": "4H-SiC", "host": "Ga", "guest": "Mg", "share": 0.5, "nitrogen": 0.2}, "what": "one cell of amorphous Ga₀.₅Mg₀.₅O₀.₉₁N₀.₂₃", "formula": "Ga30Mg30N14O54", "method": "Quenched from the melt with the learned potential PET-MAD, which also gave the vibrations, and relaxed with its cell in r²SCAN (our DFT code). The gap with vibrations is from one snapshot, so its difference from the gap at rest is noisy. A gap is at Γ. It passes over one filled level for every 20 anions, and up to as many empty ones that are spread over fewer than ten atoms. The optical permittivity is from r²SCAN in VASP.", "check_against_measurements": {"summary": "Barriers for holes were compared with 18 photoemission values from three groups, mostly of simple oxides on GaN. A change of insulator within one group's values was 0.63 eV off, against 1.03 eV for predicting no change, but among the metal oxides alone it was hardly better than predicting no change. Barriers for electrons failed the same check (1.6 eV off, no better than no change), and oxynitrides, the interface's own dipole and the other properties are unchecked.", "properties": {"barrier for holes": {"bar": "missed, with an error in a change of 0.63 eV, where 0.5 was allowed and predicting no change gives 1.03", "least_change_taken_as_resolved": "0.65 eV"}}, "failed": {"barrier for electrons": "an error in a change of 1.63 eV, against a bar of 0.50 and 1.60 for predicting no change"}}, "known_limit": "Against 12 measured cases on GaN and SiC, ten of this method's conduction edges were within about 0.8 eV, as often high as low. MgO's was about 3 eV too low, and that of an oxide of Al and Ti 1.5 eV too high. So a change in the barrier for electrons between insulators was no better than predicting none.", "caveats": ["By our own rule, a cell is partly crystallised if its cations' strongest Bragg peak is over half a perfect crystal's. Glassy ones have 0.15 to 0.4 of it, and some lie between.", "The hybrid's gaps of these glasses can miss those of real films by about 2 eV either way. Silica's is 9.9 eV against a measured 8.9 (Afanas'ev and Stesmans, 2000), and MgO's barriers on GaN are 2.3 eV for holes and 0.1 for electrons, against a measured 1.2 and 2.8 (Supardan and colleagues, 2019)."], "quench_ps": 13.8, "partly_crystallised": false, "density_g_cm3": 4.078, "optical_permittivity_zz": 3.533, "gap_ev": {"r2scan": 2.242, "hse06": 3.138, "dielectric_dependent_pbe0": 4.143, "dielectric_dependent_pbe0_with_vibrations": 3.97}, "cations": {"Ga": {"anions_around": 4.167, "median_bond_angstrom": 1.893}, "Mg": {"anions_around": 4.467, "median_bond_angstrom": 2.048}}, "largest_force_left_ev_angstrom": 0.055, "structure_from_learned_potential": {"lattice_angstrom": [[11.663, 0.0, 0.0], [0.0, 11.663, 0.0], [0.0, 0.0, 11.663]], "sites_fractional": [["O", 0.8992, 0.6573, 0.249], ["Mg", 0.0492, 0.1416, 0.3743], ["O", 0.9623, 0.233, 0.8906], ["Ga", 0.694, 0.1898, 0.6958], ["O", 0.0609, 0.8641, 0.0755], ["O", 0.9952, 0.3452, 0.1099], ["O", 0.3601, 0.5342, 0.9506], ["O", 0.6303, 0.5264, 0.9063], ["Ga", 0.5202, 0.7673, 0.7508], ["Ga", 0.5025, 0.4703, 0.9731], ["O", 0.1381, 0.2221, 0.5128], ["O", 0.93, 0.3597, 0.5532], ["O", 0.1488, 0.8033, 0.3099], ["O", 0.0515, 0.0477, 0.7134], ["Mg", 0.6697, 0.6102, 0.5242], ["O", 0.4032, 0.1531, 0.1163], ["Ga", 0.4514, 0.5091, 0.449], ["N", 0.707, 0.8634, 0.2904], ["Ga", 0.3925, 0.0605, 0.9887], ["Ga", 0.8566, 0.8087, 0.3028], ["Ga", 0.9712, 0.5568, 0.8841], ["Mg", 0.314, 0.8312, 0.2364], ["Mg", 0.8904, 0.9284, 0.0591], ["Mg", 0.6487, 0.988, 0.836], ["Ga", 0.1749, 0.932, 0.9843], ["Ga", 0.6342, 0.0623, 0.5345], ["O", 0.3448, 0.1491, 0.3756], ["Ga", 0.499, 0.5962, 0.1976], ["Mg", 0.8436, 0.4026, 0.056], ["Ga", 0.1459, 0.4449, 0.7565], ["O", 0.7253, 0.2904, 0.0194], ["O", 0.5329, 0.0255, 0.4238], ["O", 0.4619, 0.322, 0.9323], ["N", 0.3811, 0.693, 0.1457], ["Ga", 0.0775, 0.8495, 0.4644], ["O", 0.8072, 0.7805, 0.0496], ["O", 0.7741, 0.0021, 0.4835], ["O", 0.4052, 0.2575, 0.6542], ["O", 0.6456, 0.6414, 0.1425], ["Ga", 0.6791, 0.803, 0.1482], ["Mg", 0.7394, 0.5574, 0.2799], ["O", 0.183, 0.5331, 0.2065], ["N", 0.3906, 0.8586, 0.3859], ["O", 0.7785, 0.4086, 0.2182], ["Ga", 0.612, 0.0539, 0.1086], ["Ga", 0.5372, 0.3253, 0.5802], ["Mg", 0.9594, 0.6819, 0.0841], ["Ga", 0.3572, 0.6179, 0.8174], ["O", 0.1358, 0.0662, 0.2473], ["Mg", 0.3019, 0.2704, 0.5102], ["O", 0.189, 0.7816, 0.5618], ["O", 0.1979, 0.3364, 0.8562], ["O", 0.9553, 0.7156, 0.8054], ["Mg", 0.9115, 0.0321, 0.5977], ["O", 0.4964, 0.6061, 0.7403], ["Mg", 0.1094, 0.2693, 0.9911], ["O", 0.8632, 0.5548, 0.9976], ["O", 0.2246, 0.296, 0.1279], ["Mg", 0.6091, 0.2421, 0.907], ["Ga", 0.1226, 0.3924, 0.199], ["O", 0.8801, 0.1797, 0.3476], ["Mg", 0.9103, 0.3146, 0.2596], ["Ga", 0.1993, 0.5875, 0.5746], ["Mg", 0.79, 0.0463, 0.286], ["O", 0.9242, 0.9365, 0.2371], ["O", 0.6258, 0.3392, 0.7409], ["Mg", 0.9364, 0.2946, 0.7286], ["O", 0.7719, 0.0472, 0.0982], ["Ga", 0.0805, 0.9254, 0.2237], ["O", 0.4094, 0.8062, 0.6471], ["O", 0.357, 0.1067, 0.839], ["N", 0.9836, 0.4615, 0.7587], ["N", 0.6462, 0.2271, 0.5158], ["O", 0.1545, 0.8611, 0.832], ["O", 0.1996, 0.4178, 0.6004], ["Mg", 0.8192, 0.248, 0.4902], ["O", 0.6546, 0.777, 0.5291], ["N", 0.3183, 0.9267, 0.0567], ["O", 0.8531, 0.8844, 0.6717], ["Ga", 0.7955, 0.8478, 0.5268], ["Ga", 0.1506, 0.0773, 0.583], ["Mg", 0.3453, 0.2756, 0.8176], ["O", 0.7479, 0.5882, 0.685], ["Ga", 0.6236, 0.5032, 0.7429], ["O", 0.8045, 0.5529, 0.4458], ["O", 0.9199, 0.9886, 0.9059], ["N", 0.5793, 0.0543, 0.6866], ["O", 0.7262, 0.1391, 0.841], ["Mg", 0.9799, 0.8865, 0.7833], ["Ga", 0.0289, 0.0945, 0.8612], ["Ga", 0.9415, 0.6234, 0.4092], ["O", 0.5538, 0.0739, 0.9616], ["Mg", 0.8871, 0.5095, 0.6149], ["O", 0.6536, 0.8126, 0.8159], ["Ga", 0.0743, 0.3836, 0.4907], ["Ga", 0.1214, 0.7033, 0.8428], ["Ga", 0.3495, 0.761, 0.5027], ["O", 0.8456, 0.1776, 0.6461], ["O", 0.5607, 0.8878, 0.0863], ["N", 0.9254, 0.7811, 0.4504], ["Mg", 0.2721, 0.1494, 0.2186], ["Ga", 0.3693, 0.0066, 0.4474], ["Mg", 0.2625, 0.8769, 0.6941], ["N", 0.0734, 0.5552, 0.4665], ["Ga", 0.4249, 0.8052, 0.0327], ["N", 0.2135, 0.6053, 0.7428], ["N", 0.0947, 0.6223, 0.9772], ["Mg", 0.6494, 0.317, 0.1656], ["Mg", 0.5159, 0.1893, 0.3655], ["O", 0.564, 0.4847, 0.5701], ["Ga", 0.4227, 0.0924, 0.692], ["Mg", 0.8238, 0.1552, 0.9696], ["O", 0.1433, 0.0895, 0.968], ["O", 0.5598, 0.5722, 0.3457], ["Mg", 0.2457, 0.5951, 0.0655], ["Mg", 0.7931, 0.7437, 0.7469], ["O", 0.0647, 0.3321, 0.3343], ["O", 0.4096, 0.7657, 0.876], ["Mg", 0.1897, 0.6233, 0.3417], ["Mg", 0.7224, 0.639, 0.99], ["Mg", 0.3834, 0.3131, 0.0846], ["O", 0.6171, 0.1617, 0.2297], ["N", 0.3044, 0.0267, 0.6006], ["O", 0.504, 0.4364, 0.1336], ["Mg", 0.5704, 0.8589, 0.3973], ["O", 0.4376, 0.3508, 0.4379], ["N", 0.3242, 0.6056, 0.4657], ["N", 0.0486, 0.0024, 0.4856]]}, "structure_after_r2scan": {"lattice_angstrom": [[11.558, 0.132, 0.013], [0.132, 11.714, -0.081], [0.013, -0.081, 11.675]], "sites_fractional": [["O", 0.9001, 0.6581, 0.2494], ["Mg", 0.0512, 0.1424, 0.3735], ["O", 0.9608, 0.2353, 0.8889], ["Ga", 0.6956, 0.1899, 0.6955], ["O", 0.0611, 0.8659, 0.0746], ["O", 0.9987, 0.3445, 0.1096], ["O", 0.3604, 0.5318, 0.949], ["O", 0.6299, 0.5258, 0.9069], ["Ga", 0.5172, 0.7665, 0.7533], ["Ga", 0.5039, 0.4669, 0.974], ["O", 0.1349, 0.223, 0.5157], ["O", 0.9272, 0.3619, 0.5498], ["O", 0.1469, 0.8013, 0.3092], ["O", 0.0521, 0.0424, 0.7128], ["Mg", 0.667, 0.6109, 0.5251], ["O", 0.4153, 0.1459, 0.1174], ["Ga", 0.4523, 0.508, 0.4481], ["N", 0.7055, 0.8631, 0.2921], ["Ga", 0.3944, 0.0572, 0.9843], ["Ga", 0.8571, 0.811, 0.3041], ["Ga", 0.9719, 0.5564, 0.8837], ["Mg", 0.3118, 0.8287, 0.2407], ["Mg", 0.888, 0.9263, 0.0594], ["Mg", 0.6526, 0.9876, 0.8312], ["Ga", 0.1727, 0.934, 0.9838], ["Ga", 0.6348, 0.0635, 0.5322], ["O", 0.3422, 0.1498, 0.3753], ["Ga", 0.4987, 0.5971, 0.1977], ["Mg", 0.8448, 0.4001, 0.0539], ["Ga", 0.1475, 0.4451, 0.7543], ["O", 0.7252, 0.2882, 0.0218], ["O", 0.5318, 0.0261, 0.4231], ["O", 0.4636, 0.3186, 0.935], ["N", 0.3787, 0.6931, 0.1455], ["Ga", 0.0764, 0.8512, 0.4638], ["O", 0.806, 0.7793, 0.0489], ["O", 0.7763, 0.0018, 0.4831], ["O", 0.4057, 0.2588, 0.6551], ["O", 0.6447, 0.6432, 0.1428], ["Ga", 0.6774, 0.8047, 0.1492], ["Mg", 0.7405, 0.5604, 0.2797], ["O", 0.1881, 0.5277, 0.207], ["N", 0.3888, 0.8586, 0.3886], ["O", 0.781, 0.4112, 0.2179], ["Ga", 0.6038, 0.0574, 0.1105], ["Ga", 0.5369, 0.3263, 0.5811], ["Mg", 0.9575, 0.679, 0.0849], ["Ga", 0.3569, 0.6172, 0.8188], ["O", 0.1378, 0.0634, 0.2457], ["Mg", 0.2996, 0.2725, 0.5129], ["O", 0.1868, 0.7854, 0.5637], ["O", 0.1967, 0.3364, 0.8544], ["O", 0.9535, 0.7162, 0.8058], ["Mg", 0.9119, 0.0314, 0.5966], ["O", 0.4958, 0.6059, 0.7385], ["Mg", 0.1108, 0.2683, 0.9883], ["O", 0.8632, 0.5519, 0.9977], ["O", 0.2303, 0.2889, 0.1266], ["Mg", 0.6109, 0.2377, 0.9085], ["Ga", 0.1276, 0.3883, 0.1986], ["O", 0.8807, 0.1817, 0.3444], ["Mg", 0.9132, 0.3162, 0.26], ["Ga", 0.2005, 0.5864, 0.5747], ["Mg", 0.787, 0.0503, 0.284], ["O", 0.9221, 0.9367, 0.2375], ["O", 0.6269, 0.3405, 0.7403], ["Mg", 0.9366, 0.2973, 0.7273], ["O", 0.7669, 0.0453, 0.0978], ["Ga", 0.0794, 0.9248, 0.2235], ["O", 0.4059, 0.8074, 0.6505], ["O", 0.3568, 0.1086, 0.8381], ["N", 0.9838, 0.4626, 0.7561], ["N", 0.6456, 0.2263, 0.5141], ["O", 0.1527, 0.8599, 0.8331], ["O", 0.2025, 0.4168, 0.5978], ["Mg", 0.8188, 0.2487, 0.4887], ["O", 0.6531, 0.7776, 0.5304], ["N", 0.317, 0.9308, 0.0547], ["O", 0.8498, 0.886, 0.6738], ["Ga", 0.7931, 0.8487, 0.5279], ["Ga", 0.1492, 0.0786, 0.582], ["Mg", 0.3472, 0.2768, 0.8188], ["O", 0.747, 0.5891, 0.6849], ["Ga", 0.6249, 0.5035, 0.7434], ["O", 0.8047, 0.5575, 0.4452], ["O", 0.9203, 0.9916, 0.9092], ["N", 0.5822, 0.0572, 0.6846], ["O", 0.7298, 0.1379, 0.8393], ["Mg", 0.9771, 0.8864, 0.7853], ["Ga", 0.0275, 0.0953, 0.8587], ["Ga", 0.9421, 0.6259, 0.4092], ["O", 0.5564, 0.07, 0.9577], ["Mg", 0.8884, 0.5122, 0.6124], ["O", 0.6512, 0.8131, 0.8161], ["Ga", 0.0736, 0.3847, 0.49], ["Ga", 0.1205, 0.7032, 0.8437], ["Ga", 0.3476, 0.7628, 0.5052], ["O", 0.8485, 0.18, 0.6441], ["O", 0.5558, 0.8894, 0.0911], ["N", 0.9255, 0.7827, 0.4513], ["Mg", 0.2764, 0.1414, 0.2155], ["Ga", 0.3685, 0.0083, 0.4475], ["Mg", 0.2573, 0.8829, 0.6939], ["N", 0.0734, 0.5548, 0.4683], ["Ga", 0.4228, 0.8059, 0.0358], ["N", 0.2133, 0.6034, 0.7421], ["N", 0.0944, 0.6224, 0.9772], ["Mg", 0.653, 0.3179, 0.1702], ["Mg", 0.5147, 0.1908, 0.368], ["O", 0.5653, 0.4834, 0.5678], ["Ga", 0.4237, 0.0931, 0.6907], ["Mg", 0.8242, 0.1508, 0.9712], ["O", 0.142, 0.0909, 0.9662], ["O", 0.5594, 0.5708, 0.3447], ["Mg", 0.2458, 0.5931, 0.0659], ["Mg", 0.7918, 0.7438, 0.7458], ["O", 0.0686, 0.3318, 0.3337], ["O", 0.4092, 0.7623, 0.8802], ["Mg", 0.19, 0.6213, 0.3415], ["Mg", 0.7211, 0.6385, 0.9905], ["Mg", 0.3911, 0.3077, 0.0891], ["O", 0.6194, 0.1648, 0.2337], ["N", 0.3046, 0.0289, 0.6007], ["O", 0.5058, 0.4363, 0.1343], ["Mg", 0.5687, 0.859, 0.3981], ["O", 0.4345, 0.351, 0.4376], ["N", 0.3246, 0.6077, 0.466], ["N", 0.049, 0.0047, 0.482]]}, "run_times": ["r²SCAN and HSE06 on the channel's crystal in our DFT code (8 atoms): 8 s on 16 vCPUs (Intel Xeon).", "melt, quench and vibrations of the glass with PET-MAD, 6 runs (128 atoms): 1,529 to 3,275 s each on 4 vCPUs (AMD EPYC, Intel Xeon).", "r²SCAN relaxation of the glass in our DFT code, 6 runs (128 atoms): 129 to 700 s each on 16 vCPUs (AMD EPYC, Intel Xeon).", "levels of the glass in our DFT code, once with HSE06 and twice with dielectric-dependent PBE0, 6 runs (128 atoms): 369 to 1,504 s each on 16 vCPUs (AMD EPYC, Intel Xeon).", "melt and quench of the insulator on the channel with PET-MAD, 10 runs (303 atoms): 773 to 2,758 s each on 16 vCPUs (AMD EPYC, Intel Xeon).", "r²SCAN relaxation of the stack in our DFT code, 10 runs (399 atoms): 201 to 541 s each on 16 vCPUs (AMD EPYC, Intel Xeon)."]}